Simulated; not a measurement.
{"formula": "Na2Zn2Si2O7", "space_group": "Ama2", "property": "Seebeck coefficient against doping and temperature", "of": {"carriers": "electrons"}, "method": {"name": "Boltzmann equation at a constant relaxation time, on r²SCAN's bands with spin–orbit coupling", "program": "The DFT code and BoltzTraP2 26.3.1", "known_error": "In our only tests with gaps over 1 eV in r²SCAN, on three oxides and TiCoSb, whose gaps reach 2.2 eV, it fell short of all 14 measured coefficients, typically by a third. Our checks add no k-points between the lines that a note describes, so a value can occasionally be off by several times what they show, above all where many bands cross near an edge, as in a supercell."}, "notes": ["Each mass is that of one parabolic band with as many electrons and the same conductivity or Seebeck coefficient.", "The values without an axis are for grains of all orientations side by side.", "While one sign of carrier conducts, the coefficient depends on how the relaxation time changes with energy, and not on its length. The second set of values has scattering in proportion to the density of states, which in doped crystals missed measurements by more, nearly always falling short, and sometimes had the wrong sign.", "The highest power factor is sought among the dopings of 10¹⁷ to 10²¹ per cm³ that give the coefficient the carriers' own sign, and leave the Fermi level within 0.5 eV of the gap.", "Doping only moves the Fermi level in the static crystal's bands, which is crude at 10²¹ per cm³. Phonon drag and polarons are left out, and whether the crystal can be so doped or so heated isn't calculated.", "The remaining notes are on the crystal's structure and ground state.", "The gap in r²SCAN is typically 20 to 30% too narrow, by our tests."], "caution": "Some of these results are doubtful; see the notes after them.", "values": {"net_doping_per_cm3": [1e+18, 1e+19, 1e+20, 1e+21], "seebeck_coefficient_microvolt_per_K": {"300 K": [-392, -202, -63, null], "600 K": [-482, -287, -116, null], "900 K": [-536, -339, -158, null]}, "seebeck_coefficient_with_scattering_by_density_of_states_microvolt_per_K": {"300 K": [-347, -162, -40, null], "600 K": [-435, -241, -81, null], "900 K": [-486, -291, -115, null]}, "seebeck_coefficient_by_axis_microvolt_per_K": {"a": {"300 K": [-392, -202, -63, null], "600 K": [-482, -287, -117, null], "900 K": [-537, -340, -159, null]}, "b": {"300 K": [-392, -202, -63, null], "600 K": [-482, -287, -116, null], "900 K": [-536, -339, -157, null]}, "c": {"300 K": [-391, -202, -63, null], "600 K": [-482, -286, -116, null], "900 K": [-535, -338, -156, null]}}, "conductivity_over_relaxation_time_1e18_per_ohm_m_s": {"300 K": [0.061, 0.61, 5.8, null], "600 K": [0.06, 0.59, 5.8, null], "900 K": [0.058, 0.58, 5.7, null]}, "conductivity_over_relaxation_time_by_axis_1e18_per_ohm_m_s": {"a": {"300 K": [0.059, 0.58, 5.6, null], "600 K": [0.057, 0.57, 5.5, null], "900 K": [0.056, 0.56, 5.5, null]}, "b": {"300 K": [0.063, 0.63, 6.0, null], "600 K": [0.061, 0.61, 5.9, null], "900 K": [0.06, 0.6, 5.8, null]}, "c": {"300 K": [0.062, 0.62, 5.9, null], "600 K": [0.06, 0.6, 5.8, null], "900 K": [0.059, 0.58, 5.7, null]}}, "fermi_level_above_the_conduction_band_bottom_eV": {"300 K": [-0.05, 0.02, 0.17, null], "600 K": [-0.16, -0.03, 0.15, null], "900 K": [-0.29, -0.1, 0.13, null]}, "conductivity_mass_in_electron_masses": {"300 K": [0.46, 0.46, 0.48, null], "600 K": [0.47, 0.47, 0.49, null], "900 K": [0.48, 0.49, 0.5, null]}, "seebeck_mass_in_electron_masses": {"300 K": [0.45, 0.45, 0.46, null], "600 K": [0.46, 0.46, 0.47, null], "900 K": [0.46, 0.46, 0.47, null]}, "highest_power_factor_over_relaxation_time_1e10_W_per_m_K2_s": {"300 K": 2.8, "600 K": 7.8, "900 K": 14}, "doping_at_that_power_factor_per_cm3": {"300 K": 3e+19, "600 K": 8e+19, "900 K": 1e+20}, "seebeck_coefficient_at_that_power_factor_microvolt_per_K": {"300 K": -131, "600 K": -130, "900 K": -132}, "gap_of_these_bands_eV": 4.06}, "structure": {"cell": {"a": 13.634, "b": 9.2, "c": 5.089}, "sites": [["Na", "4a", 0, 0, 0], ["Na", "4b", 0.25, 0.0361, 0.0139], ["Zn", "8c", 0.0801, 0.2141, 0.5474], ["Si", "8c", 0.1403, 0.3787, 0.0407], ["O", "4b", 0.25, 0.312, 0.1173], ["O", "8c", 0.0625, 0.2636, 0.1735], ["O", "8c", 0.1271, 0.3875, 0.7266], ["O", "8c", 0.1285, 0.036, 0.6785]], "relaxed_in": "r²SCAN", "starting_structure": "a calculated one from the Materials Project"}, "ground_state": {"method": "r²SCAN", "program": "dft", "energy_above_hull_meV_per_atom": 0, "magnetic_order": "none"}, "notes_on_the_results": {"notes": ["The bands have a gap of 4.06 eV, against a gap of 4.06 eV without spin–orbit coupling.", "The sums count the calculated bands' states within 1.2 eV of the band edges, with BoltzTraP2's limit on the Fermi function's argument (fd._FD_XMAX) set to 60. For the second set, our script finds the mean squared velocity at each energy in bins of 0.005 meV, on up to eight randomly shifted k-meshes.", "BoltzTraP2 interpolated the bands from 549 k-points that symmetry leaves distinct, and misses further points near the edges by about 1 meV. The crystal's lattice planes lie up to 13.6 Å apart, so each k-point near a band edge was put on a line of 16 across the zone, at right angles to those planes. As a check, the sums were repeated with lines of half as many, and with a Fourier series that is smoother from one line to the next, each time with other random shifts. That changes the given tables of Seebeck coefficients and conductivities by 2% or less, with a coefficient's size taken as at least 86 μV/K and at most 500.", "A null Seebeck coefficient at one doping is where the Fermi level would lie over 0.5 eV beyond the gap, which wasn't calculated."]}, "run_times": {"this_property": ["r²SCAN+SOC single point with band energies, 3 runs (26 atoms, 30 k-points): from 59 s (bands at 32 k-points) to 3.2 min (bands at 104 k-points) on 16 vCPUs, summing to 5.5 min.", "r²SCAN+SOC single point with band energies, 2 runs (26 atoms, 30 k-points): 3.4 min (bands at 208 k-points) and 3.5 min (bands at 209 k-points) on 16 vCPUs (Intel Xeon).", "BoltzTraP2, band interpolation and Boltzmann transport, 3 runs (26 atoms, 36 bands): from 35 s (299 irreducible k-points) to 53 s (549 irreducible k-points) on 4 vCPUs (AMD EPYC), summing to 2.3 min.", "Together these used 3.5 vCPU-hours."]}}